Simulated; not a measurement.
{"material": "amorphous Ga₁₈S₄₉Se₃₃", "nominal_atomic_percent": {"Ga": 18.0, "S": 49.0, "Se": 33.0}, "how_its_cells_were_made": "A learned potential (a NEP) cooled 6 melts of about 100 atoms (starting temperature 1200 K) at 0.7 K/ps, under 0.3 GPa, and another, PET-MAD, annealed them. VASP, in r²SCAN+rVV10 without spin, then relaxed each glass's atoms and volume at 0 K. The melts were cooled under a load, which was chosen to bring six trial glasses near their measured densities. So fast a quench leaves more disorder than a real glass has, and the composition may really crystallise or unmix.", "cell": "Number 1 of 6. One cell's values scatter about the glass's.", "atoms_in_the_cell": {"Ga": 18, "S": 49, "Se": 33}, "structure": {"method": "A learned potential's quench, last relaxed in r²SCAN+rVV10 by our DFT code.", "cubic_cell_side_angstrom": 13.924, "positions_angstrom": {"Ga": [[7.69, 6.73, 5.66], [4.95, 1.13, 4.48], [9.39, 7.51, 2.93], [8.34, 13.77, 5.53], [8.36, 10.17, 5.07], [11.04, 3.09, 5.79], [8.19, 11.75, 8.21], [5.9, 4.98, 2.76], [2.94, 12.59, 4.76], [7.96, 10.5, 1.32], [5.44, 6.38, 9.12], [5.44, 11.73, 6.39], [2.81, 2.72, 2.18], [1.95, 9.7, 6.56], [0.6, 13.21, 2.34], [5.88, 8.41, 3.07], [10.02, 13.37, 11.55], [7.27, 3.24, 6.09]], "S": [[10.37, 13.62, 4.5], [2.22, 6.64, 8.83], [11.48, 3.93, 3.76], [5.81, 2.8, 7.82], [2.61, 0.36, 1.61], [6.16, 3.19, 1.39], [11.23, 12.48, 13.28], [5.28, 8.29, 10.31], [8.27, 0.03, 7.73], [8.27, 12.71, 0.73], [7.2, 1.6, 4.48], [9.25, 3.72, 6.96], [13.89, 2.09, 3.45], [6.99, 3.46, 9.38], [3.83, 5.84, 2.25], [0.26, 11.38, 1.05], [1.35, 7.75, 5.56], [1.35, 4.96, 9.55], [7.02, 12.05, 4.7], [3.73, 10.5, 5.26], [5.82, 10.33, 1.97], [3.88, 7.75, 11.72], [10.93, 9.74, 11.26], [6.21, 5.08, 5.08], [3.81, 7.56, 3.39], [10.32, 5.87, 11.85], [13.22, 7.97, 5.7], [5.78, 4.61, 10.55], [0.77, 0.52, 11.39], [12.82, 1.63, 12.01], [2.68, 10.08, 8.69], [1.49, 1.56, 9.9], [12.69, 3.96, 7.25], [7.47, 6.52, 7.97], [6.08, 10.91, 8.3], [6.83, 0.78, 10.61], [13.71, 8.16, 13.64], [13.07, 9.98, 8.5], [9.78, 6.8, 5.01], [0.34, 4.01, 6.03], [3.74, 2.95, 4.21], [9.32, 2.36, 1.64], [10.31, 5.44, 9.84], [0.79, 12.8, 4.54], [0.74, 3.64, 2.38], [9.46, 9.87, 3.02], [12.36, 2.78, 10.5], [10.34, 8.92, 13.08], [6.6, 8.69, 5.25]], "Se": [[4.28, 13.33, 2.76], [0.98, 4.75, 13.2], [9.33, 7.22, 8.93], [10.41, 3.0, 13.78], [11.61, 0.72, 6.0], [11.11, 6.68, 1.46], [6.33, 12.98, 13.76], [7.27, 6.84, 1.86], [0.49, 0.83, 7.91], [9.43, 4.11, 3.01], [1.53, 6.85, 0.21], [12.63, 7.71, 7.72], [6.38, 12.65, 11.3], [1.72, 2.2, 6.6], [8.49, 11.5, 10.84], [12.46, 11.23, 11.98], [4.69, 8.9, 13.47], [12.69, 8.43, 1.61], [13.78, 11.04, 6.73], [3.83, 6.04, 7.4], [9.7, 10.34, 7.0], [4.21, 3.4, 0.35], [4.18, 13.84, 6.47], [11.56, 13.34, 9.68], [3.26, 10.74, 13.43], [2.46, 4.45, 11.42], [12.81, 0.86, 1.94], [8.17, 9.06, 13.29], [8.57, 1.35, 11.9], [0.95, 9.61, 9.91], [10.94, 1.52, 8.99], [8.85, 4.66, 12.93], [2.12, 10.36, 1.56]]}}, "density": {"method": "The volume that VASP's r²SCAN+rVV10 gave after the learned potential's quench.", "known_error": "It was about 4% under the measured density in 32 chalcogenide glasses and films.", "g_per_cm3": 3.34}, "thermal_conductivity": {"method": "Calculated by the harmonic theory of Allen and Feldman, in r²SCAN+rVV10 without spin, by our plane-wave PAW DFT code. That relaxed the cell's atoms again at its volume, to 0.003 eV/Å, and found its force constants by perturbation theory, at 420 eV and Γ. They were interpolated to 4×4×4 wavevectors. The long-ranged forces of the Born charges are left out in this cell, where the filled and empty levels at that k-point, which may be a defect's, lie within 0.5 eV, and the levels there are smeared by 0.05 eV. A mode's diffusivity sums its couplings to the others by the heat flux, and we gave that sum's delta function a Gaussian's standard deviation of 0.51 meV, which is four spacings of the lower half of the modes. The modes have Bose–Einstein statistics, and the structure is frozen at every temperature. Anharmonicity, the long free paths of sound waves, any electrons' heat and a film's interfaces are left out.", "known_error": "It usually reads low, and it failed its check on changes. For about 35 chalcogenide glasses and films at room temperature, it gave a median of about 0.75 of the measured value, and 0.6 to 1.15 for eight in ten. Most bulk selenides read about 0.7, as did Ge₂Sb₂Te₅, the best-measured film, while one laboratory's films and two Te-rich glasses mostly read high. It followed the changes among bulk Ge–Ga–Se glasses, but among like tellurides it did worse than assuming none. Other temperatures are unchecked, and many such glasses soften or crystallise below 600 K.", "at_300_k_w_per_m_k": 0.151, "along_x_y_and_z_at_300_k_w_per_m_k": [0.136, 0.162, 0.156], "by_temperature_w_per_m_k": {"100 K": 0.134, "150 K": 0.143, "200 K": 0.148, "250 K": 0.15, "300 K": 0.151, "400 K": 0.153, "500 K": 0.153, "600 K": 0.154}}, "run_times": ["r²SCAN+rVV10 relaxation, perturbation theory and Allen–Feldman sums in our DFT code (100 atoms): 2,612 s on 16 vCPUs (AMD EPYC)."]}